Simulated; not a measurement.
{"formula": "BiMg2VO6", "space_group": "Pnma", "property": "band gap", "method": {"name": "HSE06, without phonons or spin–orbit coupling, but for the values that name the coupling", "program": "dft", "known_error": "In our tests on 35 oxides of early transition metals to which it gave over 4 eV, HSE06's gap was always wider than the measured one, mostly an edge of absorption, by 1.0 eV on average."}, "notes": ["The change that spin–orbit coupling makes to the gap is from HSE06 made self-consistent with it.", "HSE06's band edges weren't searched for again with the coupling, so its gap with that may really be narrower.", "Coordinates of k are in the reciprocal axes of the conventional cell."], "caution": "The crystal's structure or ground state is in some doubt; see the notes after the results.", "values": {"band_gap_eV": 4.61, "gap_type": "direct", "valence_top_at": "zone-boundary point k = (0, 0, 0.5)", "conduction_bottom_at": "zone-boundary point k = (0, 0, 0.5)", "least_direct_gap_eV": 4.61, "band_gap_with_spin_orbit_eV": 4.31, "least_direct_gap_with_spin_orbit_eV": 4.31}, "structure": {"cell": {"a": 12.247, "b": 5.451, "c": 7.909}, "sites": [["Bi", "4c", 0.0924, 0.25, 0.0121], ["Mg", "4c", 0.4062, 0.25, 0.1871], ["Mg", "4c", 0.4157, 0.25, 0.8014], ["V", "4c", 0.1985, 0.25, 0.4802], ["O", "4c", 0.2587, 0.25, 0.2888], ["O", "4c", 0.2938, 0.25, 0.6341], ["O", "8d", 0.0069, 0.5028, 0.8298], ["O", "8d", 0.1173, 0.5087, 0.4932]], "relaxed_in": "r²SCAN", "starting_structure": "a calculated one from the Materials Project"}, "ground_state": {"method": "r²SCAN", "program": "dft", "energy_above_hull_meV_per_atom": 4, "band_gap_eV": 3.73, "band_gap_with_spin_orbit_eV": 3.54, "magnetic_order": "none"}, "notes_on_the_results": {"notes": ["The valence bands are as high at a point near k = (0.02, 0.09, 0.49), to within 0.01 eV.", "The remaining notes are on the crystal's structure and ground state.", "The ground state's band edges weren't searched for again with spin–orbit coupling, so its gap with that may be too wide."]}, "run_times": {"this_property": ["HSE06 single point with band energies, 2 runs (40 atoms): 45 s (8 k-points, bands at 2 k-points) and 1.8 min (18 k-points, bands at 8 k-points) on 16 vCPUs (AMD EPYC).", "HSE06+SOC single point with band energies (40 atoms, 8 k-points, bands at 2 k-points): 3.4 min on 32 vCPUs (AMD EPYC).", "Together these used 2.5 vCPU-hours."]}}